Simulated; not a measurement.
{"formula": "WSe2", "space_group": "P6_3/mmc", "property": "relaxed structure and ground state", "method": {"name": "PBEsol", "program": "VASP 6.6.1", "in_general": "The crystal is relaxed with density functional theory in VASP, a plane-wave PAW code, using PBEsol, a GGA functional, with spin. DFT starts from a learned potential's guess (PET-MAD or PET-OMat) where that lies near the starting structure, and from the starting structure too where the guess goes far. A few collinear magnetic orders are tried wherever a moment survives, and the relaxation keeps the starting symmetry unless such an order lowers it. All this is at 0 K, for perfectly ordered crystals, without zero-point energy, spin–orbit coupling, a Hubbard U or long-range dispersion forces. VASP gives the energies, forces and stresses, and our own optimiser moves the atoms and the cell, with the stress corrected for the finite cutoff."}, "values": {"volume_Å3_per_atom": 20.43, "density_g_per_cm3": 9.26, "formation_energy_eV_per_atom": -0.588, "band_gap_eV": 1.01, "least_direct_gap_eV": 1.59, "magnetic_order": "none"}, "structure": {"cell": {"a": 3.272, "c": 13.223}, "sites": [["W", "2c", "1/3", "2/3", 0.25], ["Se", "4f", "1/3", "2/3", 0.6233]], "relaxed_in": "PBEsol", "starting_structure": "a measured one from the Crystallography Open Database", "before_relaxation": {"space_group": "P6_3/mmc", "cell": {"a": 3.282, "c": 12.96}, "sites": [["W", "2c", "1/3", "2/3", 0.25], ["Se", "4f", "1/3", "2/3", 0.6211]]}}, "measured": ["Measured at an unlisted temperature: a = 3.282 Å and c = 12.960 Å (Schutte et al., Journal of Solid State Chemistry, 1987; COD 9012193). The relaxed volume is 1.4% larger. In the measured cell, the relaxed fractional coordinates put every atom within 0.03 Å of its measured place."], "notes_on_the_results": {"notes": ["Relaxed WSe₂: space group P6_3/mmc, 6 atoms in the primitive cell, 20.43 Å³ per atom, 9.26 g/cm³", "Neighbours: W has 6 Se at 2.53 Å and 6 W at 3.27 Å [WSe₆ trigonal prism]. Se has 3 W at 2.53 Å.", "The strongest bonds, judged by their lengths, form layers, and the shortest contact between those is Se–Se at 3.77 Å.", "Formation energy: −0.588 eV per atom, from bcc W (space group Im-3m) and trigonal Se (space group P3_121).", "Magnetism: no moments survive from a start with parallel spins.", "Band gap (PBEsol): 1.01 eV, indirect, from Γ to a point near k = (0.18, 0.18, 0). The least direct gap is 1.59 eV, at K. Here k is in the reciprocal axes of the conventional cell."]}, "run_times": {"this_calculation": ["VASP, PBEsol single point (6 atoms, 72 k-points, spin-polarised, light settings): 23 s on 16 vCPUs (AMD EPYC).", "The learned potential PET-OMat, finite-difference Hessian to precondition DFT's relaxation, 3 runs (6 atoms): 8 to 10 s each on 4 vCPUs (AMD EPYC), summing to 28 s.", "VASP, PBEsol relaxation, 3 runs (6 atoms): from 33 s (72 k-points, 3 steps) to 60 s (72 k-points, 7 steps) on 16 vCPUs, summing to 2.1 min.", "VASP, PBEsol single point with band energies (6 atoms, 98 k-points, bands at 113 k-points): 33 s on 16 vCPUs (AMD EPYC).", "Together these used 51 vCPU-minutes."]}}